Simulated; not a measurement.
{"formula": "YBiO2S", "space_group": "P2_1/m", "property": "refractive index and optical absorption", "method": {"name": "r²SCAN with spin–orbit coupling, by independent particles, with the shift that would give HSE06's gap without the coupling, and without excitons, local fields or phonons", "program": "dft", "known_error": "In our tests it missed 15 measured gaps of compounds of Tl, Pb or Bi by 0.4 eV on average, mostly too low, and eight refractive indices were 4% too high."}, "notes": ["Each transition is smeared by 0.1 eV, which limits how well an onset is placed.", "The remaining notes are on the crystal's structure and ground state.", "Without spin–orbit coupling, the gap in r²SCAN of a compound of Pb, Bi or Po can be far wider than the real one, as it is in PbTe and Bi₂Te₃.", "With spin–orbit coupling a gap in r²SCAN is usually too narrow, so it needn't be nearer the real one than the gap without."], "values": {"refractive_index_at_long_wavelengths": 2.46, "electronic_permittivity": 6.08, "refractive_index_at_589_nm": 2.63, "refractive_index_at_589_nm_by_polarisation": {"nearly perpendicular to the bc plane": 2.56, "along b": 2.57, "at 7° from c": 2.75}, "birefringence_at_long_wavelengths": 0.15, "birefringence_at_589_nm": 0.19, "abbe_number": 11, "onset_of_direct_absorption_at_1_per_μm_eV": 3.09, "onset_above_band_gap_eV": 0.37, "onset_of_direct_absorption_at_10_per_μm_eV": 3.39, "direct_absorption_at_589_nm_per_μm": 0, "efficiency_of_an_ideal_solar_cell_0.5_μm_thick_by_direct_absorption_percent": 3.0}, "structure": {"cell": {"a": 6.327, "b": 3.95, "c": 7.644, "beta": 105.76}, "sites": [["Y", "2e", 0.1957, 0.25, 0.4294], ["Bi", "2e", 0.1942, 0.25, 0.9095], ["O", "2e", 0.982, 0.25, 0.6301], ["O", "2e", 0.9947, 0.25, 0.119], ["S", "2e", 0.5609, 0.25, 0.3005]], "relaxed_in": "r²SCAN", "starting_structure": "a calculated one from the Alexandria database"}, "ground_state": {"method": "r²SCAN", "program": "dft", "energy_above_hull_meV_per_atom": 50, "magnetic_order": "none"}, "notes_on_the_results": {"notes": ["Every transition is moved up by 0.50 eV, which without the coupling would make the least direct gap 3.58 eV, as in HSE06. The coupling narrows r²SCAN's least direct gap by 0.49 eV, to 2.60 eV, which the shift makes 3.09 eV. It narrows r²SCAN's band gap by 0.26 eV, and the same change turns the 2.99 eV in HSE06 into 2.73 eV.", "The polarisations' onsets lie close together: their spread, from where one reaches 1 per μm to where all do, is 0.05 eV.", "Up to 10 eV, the mean ε₂, smoothed by 0.1 eV, has peaks of 6.9 at 4.1 eV and 8.5 at 5.5 eV.", "Sunlight (AM1.5G) offers 3.8 mA/cm² above the band gap of 2.73 eV, of which a film 500 nm thick on a mirror, with no reflection at its front, absorbs 1.4 by direct transitions. With only the radiative loss of a perfect absorber with that gap, a film's efficiency would be 3.0%. With so indirect a gap a real film also absorbs with a phonon's help, as silicon does, and could be far more efficient.", "Without the coupling, by the same functional and shift, absorption would reach 1 per μm at 3.63 eV, which is 0.64 eV above its band gap of 2.99 eV; the spread between polarisations would be 0.09 eV; the index at 589 nm would be 2.54; the Abbe number would be 14.9; a film's efficiency would be 0.6%."]}, "run_times": {"this_property": ["r²SCAN single point (10 atoms, 50 k-points): 7 s on 4 vCPUs (AMD EPYC).", "HSE06 single point with band energies (10 atoms, 50 k-points, bands at 8 k-points): 15 s on 16 vCPUs (AMD EPYC).", "r²SCAN+SOC single point with band energies (10 atoms, 50 k-points, with a search for the band edges over many further k-points): 13 s on 16 vCPUs (AMD EPYC).", "r²SCAN+SOC single point with independent-particle optics (10 atoms, 96 k-points, 2,592-point k-mesh for the optics, 182 bands): 6.5 min on 16 vCPUs (AMD EPYC).", "r²SCAN single point with independent-particle optics (10 atoms, 96 k-points, 2,592-point k-mesh for the optics, 91 bands): 57 s on 16 vCPUs (AMD EPYC).", "r²SCAN single point with independent-particle optics (10 atoms, 96 k-points, 48-point k-mesh for the optics, 91 bands, k·p interpolation between the k-points): 45 s on 4 vCPUs (AMD EPYC).", "Together these used 2.2 vCPU-hours."]}}